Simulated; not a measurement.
{"step": "CH3CH* → CH3* + CH*", "face": "D0₂₃-ZrAl₃(110)", "about": "Part of a network of reactions for the thermal atomic layer deposition of ZrAl3 on itself. The slab was cut from the crystal at rev-vdW-DF2's lattice (a = 4.007, c = 17.296 Å), and is 8.6 Å thick, with its lowest 57% of atoms held and Al outermost. In rev-vdW-DF2 it had the lowest surface energy of 26 endings of 5 low-index faces that aren't polar, each in its smallest cell, at chemical potentials midway between those of the film's equilibria with its two neighbouring solids. In rev-vdW-DF2's tests of this slab with Cl, CO and an adatom, a finer k-mesh than the energies' moved an energy of adsorption by up to 0.03 eV (1.9%), a wider cell (where the site was the same) by 0.01 eV (0.7%), and more held layers by 0.05 eV (3.6%), where the percentages are of those energies' mean size. The film is taken to be this form of the crystal, though it may grow in another, or be amorphous.", "method": "Plane-wave PAW DFT in our DFT code. rev-vdW-DF2 made the structures and vibrations, from starts that learned potentials proposed, and r²SCAN+rVV10, optB88-vdW and RPBE are single points on those structures. optB88-vdW is close kin to rev-vdW-DF2, so their agreement shows little, and RPBE has no dispersion, so it binds large fragments too weakly. A star marks what is adsorbed. Each fragment is alone in its cell on a clean face, where a film that grows is crowded and rough. Energies are electronic, with no zero-point energy unless they say so. The slab is Al66Zr18, with its lowest 48 atoms held, in a cell of 1.47 nm² by 25 Å, with a dipole correction. Its k-mesh is 2×2 shifted for structures and 3×3 shifted for energies, which are extrapolated from a Gaussian smearing of 0.2 eV. Each energy had a search for lower electronic states. rev-vdW-DF2's also tested for a magnet, and the other methods have spin only where it found one. Wavenumbers are with the slab held still, so by the reduced mass the stretch of a bond to one of its atoms is too low, by up to about half where that atom is much the lighter. Reactants and products are each at their lowest found, and apart, from runs that aren't among those timed here. Atoms count as bonded within 1.22 times the sum of their covalent radii plus 0.1 Å, and hollows of different stacking aren't told apart.", "search": "The learned potential PET-MAD began 18 scans and 40 guesses with the bonds half made, and refined the lowest, which it also tried at 24 other places. Another learned potential climbed from 32 copies of the lowest tops. DFT tried 3 of the lowest paths, and a lower one may exist. Moves between sites and conformers are taken to be faster than the step. One calculator jumped between all these structures, which is the likely cause of any warning on its trajectory's energy.", "known_errors": ["Against 15 barriers of small molecules on Ru, Rh, Ir and NiAl, derived from measurements (three are those of functionals that match molecular beams, one of them RPBE), the mean absolute error was 0.41 eV (46% of the mean size) in rev-vdW-DF2, 0.50 (55%) in r²SCAN+rVV10, 0.35 (39%) in optB88-vdW and 0.16 (18%) in RPBE. On average rev-vdW-DF2 put the 7 from the gas 0.56 eV (77%) too low, the 5 splittings on the surface 0.29 eV (31%) too low and the 3 recombinations 0.28 eV (22%) too high. In rev-vdW-DF2, 29 differences between them of over 0.2 eV (0.87 on average) were 58% off, and 86% had the right sign. So rev-vdW-DF2 missed our pass mark (0.2 eV and 25%, with differences under 50% off and 85% right in sign). RPBE met it. Trends between faces are barely tested. No measured case had a halogen, a precursor or a large ligand, or was on Mo or a silicide.", "A random 162 steps were searched again on PET-MAD alone, about three times as hard and from another seed. In rev-vdW-DF2 its top was over 0.1 eV lower (about 14% of a typical barrier) in 24, and that much higher in 11. Only 10 of the lower ones were converged saddles that lead to the products, and those were at most 0.5 eV lower.", "As a test of the program alone, VASP made r²SCAN+rVV10 single points on the same structures for 1099 steps of smaller fragments without spin. Its barriers differed from our DFT code's by a mean 0.004 eV (0.6% of their mean size), and by at most 0.03."], "outcome": "The top is a saddle that was converged on DFT's forces, with a negative curvature along its mode. DFT relaxations from its two sides gave the structures before and after it. Those could stop at 0.05 eV/Å, so either may be a shelf and no true minimum.", "top_above_the_reactants_eV": {"rev-vdW-DF2": 1.82, "r²SCAN+rVV10": 1.85, "optB88-vdW": 1.82, "RPBE": 1.93, "range": "0.11 eV, 6% of their mean size (0.03 eV without RPBE)"}, "reaction_energy_eV": {"rev-vdW-DF2": 0.22, "r²SCAN+rVV10": 0.1, "optB88-vdW": 0.17, "RPBE": 0.29, "range": "0.19 eV, 97% of their mean size (0.12 eV without RPBE)", "signs": "agree"}, "rates": {"about": "By transition-state theory, at kT/h over the highest in free energy of the top and the two sides, with no tunnelling, diffusion or count of equivalent paths. Where two fragments meet, a constant is per site, and is to be multiplied by both coverages. The adsorbate's atoms vibrate harmonically on a rigid slab, with imaginary modes and those under 50 cm⁻¹ raised to that, which understates the entropy of what is loosely bound.", "°C": [200, 300, 400], "forward": {"rev-vdW-DF2_zero_point_change_to_the_top_eV": -0.1, "rev-vdW-DF2_prefactor_over_the_top_at_300_°C_per_s": "7.7e+12", "log10_rate_constant_per_s": {"rev-vdW-DF2": [-5.5, -2.3, 0.1], "r²SCAN+rVV10": [-5.9, -2.5, -0.2], "optB88-vdW": [-5.5, -2.3, 0.1], "RPBE": [-6.7, -3.2, -0.7], "range": [1.2, 0.9, 0.8], "range_without_RPBE": [0.4, 0.2, 0.3]}}, "backward": {"rev-vdW-DF2_zero_point_change_to_the_top_eV": 0.02, "rev-vdW-DF2_prefactor_over_the_top_at_300_°C_per_s": "7.4e+11", "log10_rate_constant_per_s": {"rev-vdW-DF2": [-5.4, -2.4, -0.3], "r²SCAN+rVV10": [-7.1, -3.8, -1.4], "optB88-vdW": [-5.9, -2.8, -0.7], "RPBE": [-5.8, -2.7, -0.5], "range": [1.7, 1.4, 1.1], "range_without_RPBE": [1.7, 1.4, 1.1]}}}, "in_rev-vdW-DF2": {"apart": {"CH3CH*": "C to 2 Al", "CH3*": "C to 1 Al", "CH*": "C to 2 Al and 2 Zr"}, "along_the_path": {"before": {"eV_against_the_top_on_the_structures_mesh": -1.25, "parting_C1–C3_Å": 1.55, "bonded": "C to 2 Al and 1 Zr; H to 1 Zr"}, "top": {"eV_against_the_top_on_the_structures_mesh": 0.0, "parting_C1–C3_Å": 2.21, "bonded": "C to 2 Al and 1 Zr; C to 1 Al"}, "after": {"eV_against_the_top_on_the_structures_mesh": -1.57, "parting_C1–C3_Å": 3.35, "bonded": "C to 2 Al and 2 Zr; C to 2 Al"}}, "at_the_top": {"bonds_to_the_slab_Å": {"C1–Al(s)": [1.95, 2.05], "C1–Zr(s)": [2.42], "C3–Al(s)": [2.15]}, "own_bonds_Å": {"C1–H2": 1.09, "C3–H4": 1.09, "C3–H5": 1.1, "C3–H6": 1.1}, "bader_charge_e": -1.76, "bader_charges_e": {"C1": -1.46, "H2": 0.04, "C3": -0.43, "H4": 0.04, "H5": 0.02, "H6": 0.02}, "work_function_eV": {"clean": 4.21, "with_it": 4.05}, "d_band_centre_of_the_bonded_atoms_when_clean_eV": 1.24, "largest_move_of_a_slab_atom_Å": 0.23, "wavenumbers_cm-1": "468i 97 166 204 341 431 500 654 674 719 929 1113 1358 1413 2910 3027 3034 3099", "structure_Å": "C1 0.00 0.00 0.79; H2 0.56 -0.45 1.62; C3 -1.70 -0.16 2.19; H4 -1.11 0.57 2.75; H5 -2.74 0.21 2.15; H6 -1.65 -1.16 2.65; Zr(s) 0.63 -0.85 -1.38; Al(s) 0.28 1.80 0.09; Al(s) -1.85 -0.54 0.08"}}, "run_times": ["a search for a fragment's poses with the learned potential PET-MAD (90 atoms): 259 s on 16 vCPUs (Intel Xeon).", "a search for a step's saddles with the learned potential PET-MAD (90 atoms): 1,105 s on 16 vCPUs (Intel Xeon).", "rev-vdW-DF2 search for a saddle and its ends in our DFT code, with the learned potential PET-MAD choosing the steps, 2 runs (90 atoms): 614 to 1,073 s each on 16 vCPUs (Intel Xeon).", "rev-vdW-DF2 relaxation of a slab in our DFT code (84 atoms): 34 s on 16 vCPUs (Intel Xeon).", "rev-vdW-DF2 single point on a slab in our DFT code, with a search for lower electronic states, 3 runs (84 to 90 atoms): 63 to 642 s each on 16 vCPUs (AMD EPYC, Intel Xeon).", "r²SCAN+rVV10 single point on a slab in our DFT code, with a search for lower electronic states, 2 runs (84 to 90 atoms): 99 to 122 s each on 16 vCPUs (AMD EPYC).", "optB88-vdW single point on a slab in our DFT code, with a search for lower electronic states, 2 runs (84 to 90 atoms): 56 to 79 s each on 16 vCPUs (AMD EPYC, Intel Xeon).", "RPBE single point on a slab in our DFT code, with a search for lower electronic states, 2 runs (84 to 90 atoms): 31 to 54 s each on 16 vCPUs (AMD EPYC).", "searches for saddles and their ends with a learned potential, and not DFT (90 atoms): 8 s on one shared H100.", "rev-vdW-DF2 force constants of an adsorbate by finite differences in our DFT code (90 atoms): 740 s on 16 vCPUs (Intel Xeon)."]}